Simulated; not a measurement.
{"formula": "KNiRhF6", "space_group": "Imma", "property": "band gap", "method": {"name": "HSE06, without phonons or spin–orbit coupling", "program": "dft", "known_error": "In our tests on 44 magnetic insulators of 3d metals, HSE06 missed the measured gap, mostly an edge of absorption, by 0.7 eV on average, and was usually too wide."}, "notes": ["Excitations within a partly filled d shell can absorb light far below this gap.", "The remaining notes are on the crystal's structure and ground state.", "r²SCAN+U can choose the wrong magnetic order, or give one to a crystal that really has none."], "values": {"band_gap_eV": 3.67, "gap_type": "direct", "valence_top_at": "Γ", "conduction_bottom_at": "Γ", "least_direct_gap_eV": 3.67, "sizes_of_the_largest_moments_within_atomic_spheres_μB": {"Ni": 1.74}}, "structure": {"cell": {"a": 7.209, "b": 7.201, "c": 10.357}, "sites": [["K", "4e", 0, 0.25, 0.5845], ["Ni", "4c", 0.25, 0.25, 0.25], ["Rh", "4a", 0, 0, 0], ["F", "4e", 0, 0.25, 0.3214], ["F", "4e", 0, 0.25, 0.9197], ["F", "16j", 0.2064, 0.0469, 0.1209]], "relaxed_in": "r²SCAN+U (U = 2.4 eV on Ni)", "starting_structure": "a calculated one from the Alexandria database"}, "ground_state": {"method": "r²SCAN+U", "program": "dft", "energy_above_hull_meV_per_atom": 16, "band_gap_eV": 1.9, "magnetic_order": "antiferromagnetic"}, "run_times": {"this_property": ["HSE06 single point with band energies (18 atoms, 3×3×3 k-mesh, bands at 5 k-points, spin-polarised): 3.4 min on 16 vCPUs (Intel Xeon)."]}}